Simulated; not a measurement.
{"formula": "BaSO4", "space_group": "Pnma", "property": "the volume at which its energy is least, and the bulk modulus", "method": {"name": "AFQMC on the volume, starting from the crystal as relaxed in r²SCAN", "program": "Our DFT code; VASP 6.6.1", "by_quantity": ["bulk modulus: AFQMC, under hydrostatic pressure; in a supercell of 24 atoms, carried to the infinite crystal by the RPA", "volume: AFQMC; in a supercell of 24 atoms, carried to the infinite crystal by the RPA"], "in_general": "Auxiliary-field quantum Monte Carlo (AFQMC), without a constraint, in a supercell of up to 168 electrons, carried to the infinite crystal by Hartree–Fock and the random-phase approximation (RPA). It takes three volumes, without vibrations. For twelve simple crystals its volumes lay 0.9% above the measurements in Goldzak et al. (2022) on average, and r²SCAN's 1.2%. Its bulk moduli missed by 2% (at most 8%), and r²SCAN's by 3%. Our DFT code does the random walk, with harder atomic datasets than a ground state's, at their own cutoff. VASP gives Hartree–Fock and the RPA. Our own scripts choose the supercells, extrapolate in the basis and the k-mesh, and add the parts.", "caveats": ["Our DFT code calculated the energy by auxiliary-field quantum Monte Carlo (AFQMC) at 13.14, 14.52 and 16.05 Å³ per atom, in a supercell of 24 atoms at one k-point, with a basis made from PBEsol's orbitals. VASP carried it to the infinite crystal by the random-phase approximation (RPA) on Hartree–Fock orbitals. The cell's shape changes as it does under a slight pressure in r²SCAN. At each volume, r²SCAN relaxed the atoms.", "The errors are judged from the walk's noise, and from our tests on other crystals against measurements and in larger supercells."]}, "notes": ["Our DFT code calculated the energy by auxiliary-field quantum Monte Carlo (AFQMC) at 13.14, 14.52 and 16.05 Å³ per atom, in a supercell of 24 atoms at one k-point, with a basis made from PBEsol's orbitals. VASP carried it to the infinite crystal by the random-phase approximation (RPA) on Hartree–Fock orbitals. The cell's shape changes as it does under a slight pressure in r²SCAN. At each volume, r²SCAN relaxed the atoms.", "The errors are judged from the walk's noise, and from our tests on other crystals against measurements and in larger supercells. The curve's shape is r²SCAN's: the volume takes only its slope from AFQMC, and the bulk modulus its curvature too."], "values": {"volume_by_AFQMC_in_Å³_per_atom": 14.22, "correction_by_AFQMC_to_the_volume_in_%": -2.1, "bulk_modulus_by_AFQMC_in_GPa": 60}, "structure": {"cell": {"a": 8.906, "b": 5.453, "c": 7.176}, "sites": [["Ba", "4c", 0.1846, 0.25, 0.1577], ["S", "4c", 0.0635, 0.25, 0.6906], ["O", "4c", 0.1852, 0.25, 0.5503], ["O", "4c", 0.4136, 0.25, 0.8942], ["O", "8d", 0.0807, 0.029, 0.8115]], "relaxed_in": "r²SCAN", "starting_structure": "a measured one from the Crystallography Open Database"}, "notes_on_the_results": {"notes": ["Volume by AFQMC: 14.22 ± 0.17 Å³ per atom, with the atoms at rest, which is 2.1% smaller than r²SCAN's 14.52.", "Bulk modulus by AFQMC: 60 ± 6 GPa, at that volume. On the same path r²SCAN gives 58 GPa, at its own volume.", "From the smallest volume to the largest, AFQMC's energy changes by 17 meV per atom, and r²SCAN's by −6. Of AFQMC's, Hartree–Fock gives −72, the RPA's correlation 80 and the walk 9.", "Found in the same way, and set against r²SCAN's, the volume with Hartree–Fock alone is over 5% larger, and with the RPA on Hartree–Fock orbitals it is about 1% smaller."], "on_the_method": {"uncertainty_of_the_calculation": {"bulk modulus": "6.0 GPa", "volume": "0.17 Å³ per atom"}}}, "run_times": {"this_calculation": ["Our DFT code, PBEsol ground state (24 atoms, 12 k-points): 11 s on 4 vCPUs (AMD EPYC).", "Our DFT code, r²SCAN relaxation in a fixed cell, 6 runs (24 atoms, 120 k-points): from 24 s (4 steps) to 65 s (7 steps) on 16 vCPUs (AMD EPYC), summing to 3.9 min.", "Our DFT code, free-projection AFQMC energy with its PBEsol orbitals, 3 runs (24 atoms, 1 k-point, 152 correlated electrons, 494 orbitals): from 74 min (statistical error of 0.6 meV per atom) to 77 min (statistical error of 0.5 meV per atom) on 60 vCPUs (AMD EPYC), summing to 3.8 h."]}}